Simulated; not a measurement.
{"material": "amorphous Si₄₈Se₅₂", "family": "infrared chalcogenide glasses", "design": {"base": "Se", "second": "Si", "second_percent": 48, "third": null, "third_percent": 0, "fourth": null, "fourth_percent": 0}, "nominal_atomic_percent": {"Se": 52.0, "Si": 48.0}, "method": "One cell of this glass, which learned potentials quenched from the melt and DFT then relaxed. One cell's values scatter about the glass's. The melts were cooled under a load, which was chosen to bring six trial glasses near their measured densities. So fast a quench leaves more disorder than a real glass has, and the composition may really crystallise or unmix. VASP then calculated the cells in r²SCAN+rVV10 at one k-point, without spin. A cell counts as relaxed if no force is over 0.15 eV/Å. A learned potential proposes how the ions follow a strain or a field, and directions in which it slides are pinned. That can leave one cell's modulus a fifth too high. The moduli are Voigt's averages, an upper bound. Neighbours are counted within 0.4 Å of the sum of their covalent radii but not across four-membered rings, and their means are over the atoms. The mean bond length averages each kind of bond's median. The formation energy is from the elements' crystals and molecules, whose runs had their own cutoff and k-meshes, with no correction. The electrons' responses are plain r²SCAN's. The spectrum is of independent electrons on a finer mesh, with the empty bands raised by HSE06's shift. Tauc's line is fitted where α is 100,000 to 400,000 per cm. The index is at 1550 nm, from that spectrum alone. The index leaves out the defects' absorption, below the Tauc gap or under 0.25 eV in r²SCAN. A nearly gapless cell's index can be a fifth from the others'.", "check_against_measurements": {"summary": "Against measurements on chalcogenide films and glasses, this method's mean error, and its root-mean-square error in a change, were: density 3% low and 4% (32 cases, and 1 with no value); Young's modulus 14% low and 20% (32 cases); index 7% high and 11% (18 cases); dielectric constant κ 4% high and 24% (8 cases, and 2 with no value); Tauc gap 22% low and 29% (27 cases). Over amorphous materials of all sorts, they were 1% high and 2% for 50 bond lengths, and 1% high and 13% for 53 coordination numbers. Between like materials the Tauc gap did no better than predicting no change. There were too few cases to judge dielectric constant κ. No formation energy or thermal conductivity was compared.", "properties": {"density": {"bar": "met", "least_change_taken_as_resolved": "10%"}, "Young's modulus": {"bar": "missed, with an error in a change of 20%, against a bar of 13% and 44% for predicting no change", "least_change_taken_as_resolved": "22%"}, "refractive index": {"bar": "missed, with an error in a change of 11%, against a bar of 3.5% and 22% for predicting no change", "least_change_taken_as_resolved": "13%"}, "mean bond length": {"bar": "missed, with an error in a change of 2.7% among films, against a bar of 2% and 22% for predicting no change", "least_change_taken_as_resolved": "4%"}, "mean coordination number": {"bar": "missed, with an error in a change of 13% (15% among films), against a bar of 10% and 69% for predicting no change", "least_change_taken_as_resolved": "17%"}}, "failed": {"Tauc gap, between like materials": "an error in a change of 29%, against a bar of 9% and 24% for predicting no change"}}, "atoms_in_the_cell": {"Se": 52, "Si": 48}, "density_g_per_cm3": 3.231, "youngs_modulus_gpa": 27.853, "mean_coordination": 2.96, "mean_bond_length_angstrom": 2.317, "formation_energy_ev_per_atom": -0.259, "static_dielectric_constant": 7.401, "refractive_index": 2.433, "tauc_gap_ev": 2.109, "bulk_modulus_gpa": 18.539, "shear_modulus_gpa": 11.145, "electronic_dielectric_constant": 5.879, "hse06_gap_between_levels_at_gamma_ev": 1.204, "failures": [], "structure_from_the_learned_potential": {"cubic_cell_side_angstrom": 14.027, "positions_angstrom": {"Se": [[4.069, 5.038, 9.748], [7.17, 13.135, 4.057], [6.723, 2.727, 10.064], [11.16, 7.354, 7.658], [4.667, 8.645, 8.838], [1.334, 7.181, 9.973], [10.037, 6.068, 11.649], [2.022, 2.671, 5.832], [2.396, 5.675, 4.609], [12.0, 13.306, 8.809], [6.01, 12.02, 9.37], [12.332, 0.463, 12.523], [6.826, 12.55, 0.387], [4.008, 1.2, 8.605], [9.1, 13.652, 11.138], [10.5, 10.728, 2.611], [10.423, 12.86, 5.431], [12.321, 5.963, 4.632], [0.612, 2.025, 9.171], [8.229, 9.55, 7.055], [0.986, 12.464, 10.455], [6.717, 9.29, 2.032], [12.6, 3.715, 14.004], [7.599, 6.432, 0.337], [2.1, 3.026, 1.742], [4.238, 0.273, 2.587], [1.437, 11.457, 1.697], [4.26, 6.746, 1.92], [13.678, 10.044, 8.301], [10.578, 11.062, 13.061], [12.174, 8.565, 11.001], [9.288, 7.696, 3.735], [9.141, 4.062, 5.515], [3.921, 9.441, 4.515], [9.971, 4.63, 1.954], [10.476, 2.65, 9.922], [8.315, 2.752, 13.197], [7.03, 2.77, 2.594], [5.777, 2.16, 5.752], [13.345, 7.096, 13.627], [1.909, 13.027, 6.871], [13.623, 11.03, 4.781], [6.228, 5.859, 4.882], [7.705, 5.955, 8.681], [8.448, 0.191, 7.782], [0.798, 8.303, 2.816], [12.142, 2.133, 6.429], [10.797, 1.328, 2.578], [0.395, 0.506, 3.739], [1.322, 4.607, 12.334], [4.593, 3.099, 13.179], [3.949, 13.196, 12.748]], "Si": [[2.087, 13.983, 11.718], [11.6, 9.246, 8.892], [3.104, 10.11, 0.851], [3.342, 10.978, 12.771], [5.686, 12.517, 2.419], [8.459, 6.242, 5.309], [11.812, 3.315, 2.045], [9.548, 7.352, 13.5], [6.029, 1.068, 3.758], [10.981, 6.482, 2.841], [3.596, 7.258, 10.341], [8.86, 9.553, 12.883], [13.35, 4.207, 3.576], [4.754, 10.344, 2.522], [5.229, 9.701, 12.378], [8.219, 12.405, 9.199], [11.778, 10.085, 0.756], [6.536, 6.155, 12.326], [1.038, 6.815, 1.089], [0.523, 0.827, 13.175], [13.92, 2.46, 5.033], [2.884, 7.625, 3.514], [6.89, 10.28, 13.995], [0.051, 13.061, 5.619], [8.888, 7.364, 7.318], [1.997, 1.202, 7.571], [13.86, 11.131, 0.073], [10.182, 0.523, 9.235], [11.823, 12.078, 3.79], [0.251, 9.172, 10.386], [9.42, 10.308, 8.888], [8.288, 9.221, 10.615], [7.037, 3.736, 4.671], [0.741, 3.019, 13.917], [13.244, 13.367, 0.264], [3.214, 3.701, 11.427], [8.12, 6.898, 10.701], [2.586, 1.734, 10.329], [1.096, 10.753, 11.984], [6.078, 9.856, 10.236], [4.51, 7.478, 12.468], [12.109, 13.868, 6.576], [6.496, 3.775, 12.134], [8.59, 2.037, 11.095], [3.033, 7.751, 0.279], [12.51, 13.87, 2.451], [1.292, 4.993, 2.628], [11.499, 7.725, 0.85]]}}, "structure_relaxed_by_dft": {"cubic_cell_side_angstrom": 14.1, "positions_angstrom": {"Se": [[4.046, 5.054, 9.851], [7.132, 13.139, 4.022], [6.763, 2.753, 10.303], [11.302, 7.142, 7.774], [4.636, 8.563, 8.874], [1.287, 7.237, 10.216], [10.109, 6.141, 11.691], [1.978, 2.76, 5.952], [2.439, 5.708, 4.632], [11.974, 13.476, 8.977], [6.11, 11.824, 9.014], [12.479, 0.526, 12.6], [6.898, 12.592, 0.351], [4.019, 1.215, 8.665], [9.244, 0.094, 11.589], [10.553, 10.803, 2.613], [10.421, 13.056, 5.458], [12.388, 6.039, 4.568], [0.649, 2.107, 9.345], [8.275, 9.213, 6.925], [0.98, 12.588, 10.529], [6.691, 9.274, 1.851], [12.741, 3.75, 0.016], [7.674, 6.545, 0.277], [2.13, 3.032, 1.807], [4.232, 0.212, 2.5], [1.426, 11.523, 1.662], [4.298, 6.666, 1.884], [13.692, 10.06, 8.359], [10.609, 11.187, 13.05], [12.215, 8.616, 11.058], [9.306, 7.668, 3.767], [9.207, 3.848, 5.398], [4.086, 9.426, 4.473], [10.073, 4.683, 1.898], [10.445, 2.851, 9.822], [8.388, 3.186, 13.368], [6.975, 2.728, 2.549], [5.78, 2.063, 5.735], [13.423, 7.161, 13.738], [1.825, 13.169, 6.978], [13.613, 11.161, 4.837], [6.334, 5.771, 4.938], [7.835, 5.8, 8.751], [8.479, 0.016, 8.025], [0.945, 8.39, 2.809], [12.244, 2.203, 6.585], [10.855, 1.389, 2.597], [0.327, 0.54, 3.857], [1.317, 4.584, 12.417], [4.606, 3.316, 13.383], [3.998, 13.228, 12.797]], "Si": [[2.148, 14.074, 11.806], [11.599, 9.15, 8.895], [3.061, 10.1, 0.841], [3.333, 11.021, 12.846], [5.69, 12.534, 2.347], [8.597, 6.058, 5.31], [11.904, 3.357, 2.064], [9.608, 7.474, 13.49], [6.0, 1.01, 3.716], [11.009, 6.563, 2.796], [3.571, 7.269, 10.43], [8.911, 9.644, 12.781], [13.442, 4.257, 3.598], [4.776, 10.358, 2.437], [5.234, 9.802, 12.32], [8.405, 12.2, 9.469], [11.79, 10.209, 0.693], [6.581, 6.263, 12.348], [1.057, 6.858, 1.104], [0.587, 0.834, 13.283], [13.966, 2.517, 5.118], [3.006, 7.624, 3.503], [6.917, 10.345, 13.925], [14.038, 13.172, 5.759], [9.048, 7.13, 7.331], [1.97, 1.269, 7.691], [13.893, 11.256, 0.054], [10.086, 0.601, 9.496], [11.816, 12.202, 3.831], [0.202, 9.262, 10.453], [9.448, 10.22, 8.652], [8.332, 9.242, 10.512], [7.057, 3.625, 4.656], [0.8, 3.017, 14.036], [13.324, 13.51, 0.3], [3.266, 3.742, 11.567], [8.174, 6.924, 10.7], [2.662, 1.776, 10.436], [1.066, 10.865, 12.027], [6.085, 9.874, 10.156], [4.576, 7.564, 12.507], [12.079, 13.995, 6.751], [6.514, 3.908, 12.256], [8.771, 2.293, 11.326], [3.087, 7.737, 0.256], [12.552, 13.988, 2.496], [1.329, 5.023, 2.651], [11.533, 7.836, 0.811]]}}, "run_times": ["melt and quench on a learned NEP in LAMMPS, and an anneal on PET-MAD-S 1.6, 6 runs (100 atoms): 941 to 1,839 s each on 4 vCPUs (AMD EPYC, Intel Xeon).", "r²SCAN+rVV10 relaxation in VASP, 6 runs (100 atoms): 379 to 1,039 s each on 16 vCPUs (AMD EPYC, Intel Xeon).", "r²SCAN response to a field in VASP, 4 runs (100 atoms): 830 to 1,494 s each on 16 vCPUs (AMD EPYC, Intel Xeon).", "r²SCAN+rVV10 force constants in VASP, 4 runs (100 atoms): 458 to 737 s each on 16 vCPUs (AMD EPYC).", "r²SCAN+rVV10 elastic constants in VASP, 6 runs (100 atoms): 710 to 1,076 s each on 16 vCPUs (AMD EPYC, Intel Xeon).", "HSE06 levels in VASP, 4 runs (100 atoms): 112 to 185 s each on 16 vCPUs (AMD EPYC, Intel Xeon).", "r²SCAN optical spectrum in VASP, 4 runs (100 atoms): 360 to 733 s each on 16 vCPUs (AMD EPYC, Intel Xeon)."]}